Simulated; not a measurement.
{"formula": "Mg(H2SO4)2(HSO4)2", "space_group": "P2_1/c", "property": "electric field gradients and quadrupole couplings", "method": {"name": "r²SCAN+rVV10", "program": "dft", "known_error": "In our tests on 74 crystals, 83 quadrupole couplings of various elements lay typically 10% from the measured ones, and within 25% four times in five, though small ones can be far off."}, "notes": ["The gradients are for atoms at rest. Vzz is the tensor's principal value of largest size. A coupling is the size of eQVzz/h, for the isotope's tabulated quadrupole moment Q (Stone, IAEA, INDC(NDS)-0833, 2021). A site's number counts its element's sites in the structure's order.", "Our tests had no ²H. Where water or a CH₃, NH₃ or NH₄ group turns, a measured coupling is an average, and can be far smaller.", "The remaining notes are on the crystal's structure and ground state.", "The gap in r²SCAN+rVV10 is typically 20 to 30% too narrow, by our tests."], "caution": "Some of these results are doubtful; see the notes after them.", "structure": {"cell": {"a": 5.054, "b": 15.199, "c": 7.693, "beta": 104.6}, "sites": [["Mg", "2a", 0, 0, 0], ["H", "4e", 0.1727, 0.2316, 0.7982], ["H", "4e", 0.2797, 0.5246, 0.09], ["H", "4e", 0.4403, 0.7385, 0.8597], ["S", "4e", 0.1344, 0.6664, 0.2485], ["S", "4e", 0.4195, 0.085, 0.7593], ["O", "4e", 0.0219, 0.1075, 0.1697], ["O", "4e", 0.0531, 0.2354, 0.3649], ["O", "4e", 0.2891, 0.6286, 0.1337], ["O", "4e", 0.2881, 0.0578, 0.8976], ["O", "4e", 0.2742, 0.0412, 0.5786], ["O", "4e", 0.2922, 0.5623, 0.6989], ["O", "4e", 0.3228, 0.7167, 0.4044], ["O", "4e", 0.3745, 0.1794, 0.7185]], "relaxed_in": "r²SCAN+rVV10", "starting_structure": "a measured one from the Crystallography Open Database"}, "values": {"sites": {"Mg": {"Vzz_1e21_V_per_m2": 0.46, "asymmetry": 0.81, "Vzz_axis": "at 79° to its shortest bond (to O)", "isotope": "25Mg", "quadrupole_coupling_size_MHz": 2.2, "highest_NQR_line_MHz": 0.602}, "H1": {"Vzz_1e21_V_per_m2": 2.3, "asymmetry": 0.16, "isotope": "2H", "quadrupole_coupling_size_MHz": 0.159, "highest_NQR_line_MHz": 0.126}, "H2": {"Vzz_1e21_V_per_m2": 2.74, "asymmetry": 0.15, "isotope": "2H", "quadrupole_coupling_size_MHz": 0.189, "highest_NQR_line_MHz": 0.149}, "H3": {"Vzz_1e21_V_per_m2": 2.28, "asymmetry": 0.15, "isotope": "2H", "quadrupole_coupling_size_MHz": 0.158, "highest_NQR_line_MHz": 0.124}, "S1": {"Vzz_1e21_V_per_m2": 4.22, "asymmetry": 0.9, "isotope": "33S", "quadrupole_coupling_size_MHz": 7.09, "highest_NQR_line_MHz": 3.99}, "S2": {"Vzz_1e21_V_per_m2": 3.27, "asymmetry": 0.34, "isotope": "33S", "quadrupole_coupling_size_MHz": 5.48, "highest_NQR_line_MHz": 2.79}, "O1": {"Vzz_1e21_V_per_m2": 13.3, "asymmetry": 0.1, "isotope": "17O", "quadrupole_coupling_size_MHz": 8.23, "highest_NQR_line_MHz": 2.47}, "O2": {"Vzz_1e21_V_per_m2": 15.1, "asymmetry": 0.71, "isotope": "17O", "quadrupole_coupling_size_MHz": 9.37, "highest_NQR_line_MHz": 2.6}, "O3": {"Vzz_1e21_V_per_m2": 12.9, "asymmetry": 0.12, "isotope": "17O", "quadrupole_coupling_size_MHz": 7.96, "highest_NQR_line_MHz": 2.38}, "O4": {"Vzz_1e21_V_per_m2": 13.6, "asymmetry": 0.13, "isotope": "17O", "quadrupole_coupling_size_MHz": 8.43, "highest_NQR_line_MHz": 2.52}, "O5": {"Vzz_1e21_V_per_m2": 14.9, "asymmetry": 0.88, "isotope": "17O", "quadrupole_coupling_size_MHz": 9.25, "highest_NQR_line_MHz": 2.49}, "O6": {"Vzz_1e21_V_per_m2": 13.4, "asymmetry": 0.02, "isotope": "17O", "quadrupole_coupling_size_MHz": 8.3, "highest_NQR_line_MHz": 2.49}, "O7": {"Vzz_1e21_V_per_m2": 14.8, "asymmetry": 0.75, "isotope": "17O", "quadrupole_coupling_size_MHz": 9.16, "highest_NQR_line_MHz": 2.52}, "O8": {"Vzz_1e21_V_per_m2": 13.9, "asymmetry": 0.31, "isotope": "17O", "quadrupole_coupling_size_MHz": 8.6, "highest_NQR_line_MHz": 2.53}}}, "ground_state": {"method": "r²SCAN+rVV10", "program": "dft", "energy_above_hull_meV_per_atom": 0, "magnetic_order": "none"}, "notes_on_the_results": {"notes": ["Where the asymmetry is near 1, Vzz's sign and axis say little."]}, "run_times": {"this_property": ["r²SCAN+rVV10 single point with electric field gradients (54 atoms, 72 k-points): 19 s on 16 vCPUs (AMD EPYC)."]}}